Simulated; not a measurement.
{"material": "A free film of polar orthorhombic (Pca2₁) HfO2 with (111) faces, 5 layers of cations thick, at its crystal's own lattice, with 3 × (H2O taken up) on each face of the cell, with 1 × (H⁺ taken off on the polarisation's positive face and H⁺ added on its negative one) in the cell", "series": ["A free film of polar orthorhombic (Pca2₁) HfO2 with (111) faces, 5 layers of cations thick, at its crystal's own lattice, with n × (H2O taken up) on each face of the cell, with 1 × (H⁺ taken off on the polarisation's positive face and H⁺ added on its negative one) in the cell. What changes is the number n.", "A free film of polar orthorhombic (Pca2₁) HfO2 with (111) faces, 5 layers of cations thick, at its crystal's own lattice, with 3 × (H2O taken up) on each face of the cell. What changes is what cancels the polarisation's bound charge.", "A free film of a compound in the phase polar orthorhombic (Pca2₁) with (111) faces, 5 layers of cations thick, at its crystal's own lattice, with 3 × (H2O taken up) on each face of the cell, with 1 × (H⁺ taken off on the polarisation's positive face and H⁺ added on its negative one) in the cell. What changes is the compound."], "method": "Plane-wave PAW DFT in VASP 6.6.1, with static nuclei and a 600 eV cutoff, on a neutral periodic film of Hf20O46H12 with 14 Å of vacuum and a dipole correction. It was cut from the crystal's r²SCAN+rVV10 structure (indexed on a cell of 5.225, 5.015 and 5.038 Å at 90.0°, 90.0° and 90.0°), with a face of 7.108 × 7.242 Å at 60.8°. Energies are on a 1×2 k-mesh that is shifted off Γ. Levels are on a 2×2 one with Γ, which can miss a band's edge, and so are HSE06's energies, as differences from r²SCAN+rVV10's. One-shot HSE06 is HSE06's energy and levels on r²SCAN+rVV10's orbitals, without self-consistency. There is no vibrational energy, substrate or electrode. The learned potential PET-MAD, with an electrostatic term of ours, relaxed 1474 arrangements of a face on 1 cut of the crystal, with the inside held, and then 48 whole films. It also relaxed 1 start made from the forms that like films take at another thickness or strain, in a smaller cell or in a like compound. With steps from PET-MAD, r²SCAN+rVV10 relaxed 3 structures, and this is the lowest that keeps the phase. The others ended +0.01 and +0.06 eV from it. No larger cell was searched, and no other phase unless this film or a like one fell into it. Every atom was free, with no symmetry. The other functionals' values are single points on that structure and on its crystal's. By our own marks, a film keeps its phase if at most a twentieth of its middle layers' bonds break, as few are new, and as vectors they lie within 0.35 Å of the crystal's on average. A bond that moves by over 1.2 Å counts as broken.", "known_errors": ["We have no measured energy for this sort of ending.", "The crystals' ionisation energies in HSE06, one-shot or self-consistent, against 9 from photoemission on oxides and GaN: 7% off on average (our mark is 10%), and 3 are too large in size; the changes between them are 71% off (mark 50%), and 24 of 27 go the right way. This missed our marks.", "A search with twice the effort, from another seed, found a lower form, by over 0.02 J/m², in 3 of 34 films with an ending or moved ions that keep their phase. The largest gain was 0.09 J/m², or 8% of their mean surface energy.", "The records give the forms so found, but a film with no such start may have missed as much.", "With hydrogen on the faces, the levels depend on which of several nearly tied arrangements is lowest. In 33 of our first 94 watered films with several forms, those within 0.1 eV of each other differed by over 0.5 eV in the vacuum's step, and by up to 1.9 eV, or 30% of an ionisation energy.", "In PBEsol, Quantum ESPRESSO's energies for each area differ from VASP's by 1.1% on average, in 82 of our bare films.", "On average over the 348 of our bare HfO2 films that had both, one-shot HSE06 differs from self-consistent HSE06 by 0.3% in the energy for each area, +0.05 eV (+0.6%) in the ionisation energy and +0.13 eV (+2.5%) in the gap.", "Another code, our DFT code, with its own PAW files, puts the polar, antipolar and tetragonal crystals' r²SCAN+rVV10 energies over the monoclinic's within 2.1 meV per cation of VASP's, and within 3.5%."], "thickness_at_the_crystal's_density_nm": 1.47, "r²SCAN+rVV10_phase": "Of the 53 bonds that its middle has as cut, it has broken 0, and it has made 0 new. As vectors they lie 0.02 Å from the crystal's. The coordination there is 6.8. So it keeps its phase.", "energies": {"about": "The film's energy over that of its crystal and the gases, for the area of its two faces, so it's their mean. The cell takes up 6 H2O, as free molecules at 0 K.", "surface_energy_J_per_m2": {"r²SCAN+rVV10": 0.083, "r²SCAN": -0.004, "PBEsol": -0.077, "LDA": -0.281, "one-shot HSE06": 0.072}, "the_compound's_usual_phase": "monoclinic (P2₁/c)", "the_film's_energy_over_that_phase's_crystal_and_the_gases_meV_per_cation": {"r²SCAN+rVV10": 68.1, "r²SCAN": 60.6, "PBEsol": 38.5, "LDA": -30.3, "one-shot HSE06": 91.9}, "its_own_crystal's_part_of_that_meV_per_cation": {"r²SCAN+rVV10": 44.8, "r²SCAN": 61.7, "PBEsol": 60.0, "LDA": 48.6, "one-shot HSE06": 71.9}, "coverage": "6.68 × (H2O taken up) per nm²", "energy_of_the_change_from_the_bare_film_eV": {"for": "the whole cell", "r²SCAN+rVV10": -9.419, "r²SCAN": -8.443, "PBEsol": -8.403, "LDA": -10.935, "one-shot HSE06": -7.206, "methods_agree_on_the_sign": "yes"}}, "r²SCAN+rVV10_stress": {"about": "The film's stress beyond its crystal's, as the mean of its two faces. It's positive where a face would shrink, and x is along the cell's first axis.", "surface_stress_N_per_m": {"xx": 0.82, "yy": 1.02, "xy": -0.12}}, "r²SCAN+rVV10_polarisation": {"the_crystal's_bound_charge_by_formal_charges": "0.91 e on each face of the cell (33 μC/cm²), positive on the bottom", "opposite_charge_of_the_moved_ions_e": 1, "cations'_mean_shift_against_the_anions_along_x_y_and_the_normal_A": {"in_the_crystal": [0.204, -0.114, -0.168], "in_the_film's_middle": [0.2, -0.115, -0.178]}, "about_that_shift": "The film's is the crystal's, plus the mean change in each middle cation's offset from the centre of the 8 anions that are its nearest in the unstrained crystal. ", "that_shift_in_the_middle_along_the_crystal's_as_percent_of_it": 101}, "levels_eV": {"the_top's_vacuum_over_the_bottom's": {"r²SCAN+rVV10": -0.96, "r²SCAN": -0.97, "PBEsol": -0.87, "LDA": -0.84}, "about_the_edges": "Against the vacuum beside each face. The film's own edges are its last filled and first empty levels, wherever in the film they lie. The crystal's edges are those of the bulk, placed by the mean potential at the middle layers' cations, so they leave out surface states and confinement.", "the_film's_own_edges": {"r²SCAN+rVV10": {"top": {"ionisation_energy": 5.96, "electron_affinity": 1.09}, "bottom": {"ionisation_energy": 6.93, "electron_affinity": 2.06}, "gap": 4.87}, "one-shot HSE06": {"top": {"ionisation_energy": 6.74, "electron_affinity": 0.87}, "bottom": {"ionisation_energy": 7.7, "electron_affinity": 1.83}, "gap": 5.87}}, "the_crystal's_edges": {"r²SCAN+rVV10": {"top": {"ionisation_energy": 6.08, "electron_affinity": 1.11}, "bottom": {"ionisation_energy": 7.05, "electron_affinity": 2.07}, "gap": 4.98}, "one-shot HSE06": {"top": {"ionisation_energy": 6.83, "electron_affinity": 0.6}, "bottom": {"ionisation_energy": 7.8, "electron_affinity": 1.57}, "gap": 6.23}}, "change_in_the_crystal's_ionisation_energy_from_the_bare_film_as_the_faces'_mean": {"r²SCAN+rVV10": -0.83, "one-shot HSE06": -0.83, "methods_agree_on_the_sign": "yes"}}, "r²SCAN+rVV10_structure": {"about": "Coordinations are Hoppe's effective ones, with their weighted bond lengths. An anion's charge is Bader's, with its hydrogens'. A face's anions are those down to 1.2 Å under its outer layer of cations.", "space_group_within_0.05_A": "P1", "its_cut_leaves_two_like_faces": false, "the_crystal": {"coordination": 6.8, "bond_A": 2.131, "bader_charge_e": 2.67, "anions": ["4 O on 3 cations at 2.10 Å, -1.32 e", "4 O on 4 cations at 2.17 Å, -1.34 e"]}, "layers_of_cations_from_the_top": {"coordination": [6.7, 6.8, 6.8, 6.7, 6.5], "bond_A": [2.13, 2.129, 2.131, 2.128, 2.13], "bader_charge_e": [2.66, 2.66, 2.66, 2.66, 2.66]}, "spacings_between_them_A": [2.932, 2.939, 2.939, 2.949], "their_changes_from_the_crystal's_percent": [-0.2, 0.0, 0.0, 0.3], "each_face's_anions_and_any_foreign_ones_inside": {"top": ["4 O on 3 cations at 2.12 Å, -1.33 e", "2 O on 4 cations at 2.16 Å, -1.34 e", "1 OH on 1 cation at 2.15 Å, -0.70 e", "2 OH on 2 cations at 2.18 Å, -0.69 e", "2 OH2 on 1 cation at 2.34 Å, +0.01 e"], "bottom": ["4 O on 3 cations at 2.13 Å, -1.32 e", "2 O on 4 cations at 2.16 Å, -1.34 e", "2 OH on 1 cation at 2.06 Å, -0.67 e", "1 OH on 2 cations at 2.14 Å, -0.69 e", "1 OH2 on 1 cation at 2.26 Å, -0.00 e"]}, "cell_A": [[7.108, 0.0, 0.0], [3.538, 6.319, 0.0], [0.0, 0.0, 31.2]], "fractional_positions": {"H": "0.9962 0.7871 0.7754; 0.7962 0.5727 0.7722; 0.2030 0.8038 0.7715; 0.6018 0.3345 0.7615; 0.2208 0.1861 0.7570; 0.3660 0.3724 0.7543; 0.7672 0.8428 0.7394; 0.2558 0.9532 0.2626; 0.4581 0.6527 0.2464; 0.8397 0.5187 0.2439; 0.0581 0.5373 0.2412; 0.0609 0.8143 0.2246", "O": "0.0474 0.8903 0.7722; 0.4538 0.4476 0.7584; 0.8838 0.6143 0.7558; 0.2620 0.2489 0.7342; 0.7193 0.9767 0.7221; 0.3185 0.8597 0.7140; 0.8031 0.3165 0.7119; 0.1430 0.6413 0.6955; 0.6698 0.6833 0.6736; 0.1309 0.1778 0.6629; 0.5035 0.2672 0.6622; 0.9228 0.9504 0.6375; 0.3971 0.6491 0.6268; 0.9853 0.5407 0.6229; 0.4688 0.9917 0.6173; 0.7998 0.3352 0.6026; 0.3283 0.3617 0.5796; 0.7922 0.8592 0.5694; 0.1700 0.9508 0.5671; 0.5821 0.6324 0.5415; 0.0478 0.3413 0.5334; 0.6471 0.2249 0.5296; 0.1311 0.6767 0.5249; 0.4591 0.0199 0.5089; 0.9882 0.0451 0.4856; 0.4504 0.5397 0.4743; 0.8290 0.6370 0.4727; 0.2383 0.3150 0.4481; 0.7104 0.0211 0.4394; 0.3074 0.9077 0.4352; 0.7909 0.3618 0.4302; 0.1210 0.7030 0.4148; 0.6483 0.7282 0.3901; 0.1085 0.2306 0.3801; 0.4972 0.3133 0.3799; 0.9114 0.0004 0.3540; 0.3661 0.7080 0.3437; 0.9696 0.5912 0.3407; 0.4442 0.0427 0.3371; 0.7740 0.3885 0.3154; 0.3202 0.3997 0.2976; 0.7693 0.9148 0.2881; 0.1322 0.0223 0.2821; 0.5380 0.7195 0.2573; 0.9931 0.4462 0.2512; 0.1528 0.6908 0.2413", "Hf": "0.9935 0.9923 0.6980; 0.9827 0.4745 0.6934; 0.4760 0.5383 0.6897; 0.4611 0.0144 0.6844; 0.6642 0.6690 0.6012; 0.6480 0.1617 0.5995; 0.1380 0.2166 0.5955; 0.1279 0.7040 0.5933; 0.3215 0.3551 0.5080; 0.3092 0.8425 0.5046; 0.7990 0.9001 0.5022; 0.7868 0.3876 0.4980; 0.9810 0.0391 0.4138; 0.9678 0.5304 0.4107; 0.4572 0.5862 0.4064; 0.4463 0.0703 0.4049; 0.6311 0.2025 0.3191; 0.6411 0.7267 0.3176; 0.1208 0.2781 0.3142; 0.1069 0.7494 0.3069"}}, "run_times": ["a crystal's r²SCAN+rVV10 relaxation in VASP, with steps from PET-MAD (12 atoms): 430 s on 8 vCPUs (AMD EPYC).", "a search of the faces with the learned potential PET-MAD, 5 runs (60 to 78 atoms): 342 to 1,460 s each on 16 vCPUs (AMD EPYC, Intel Xeon).", "a film's r²SCAN+rVV10 relaxation in VASP, with steps from PET-MAD, 6 runs (60 to 78 atoms): 743 to 1,118 s each on 16 vCPUs (AMD EPYC, Intel Xeon).", "relaxations with the learned potential PET-MAD, 3 runs (60 to 78 atoms): 34 to 81 s each on 8 vCPUs (AMD EPYC, Intel Xeon).", "a film's single points in VASP, in r²SCAN+rVV10, r²SCAN, PBEsol and the LDA, with Bader's charges by critic2, 2 runs (60 to 78 atoms): 958 to 1,296 s each on 16 vCPUs (AMD EPYC, Intel Xeon).", "a film's one-shot HSE06 single point in VASP, after one in r²SCAN+rVV10 (78 atoms): 905 s on 32 vCPUs (AMD EPYC).", "a crystal's single points in VASP, in r²SCAN+rVV10, r²SCAN, PBEsol and the LDA, with Bader's charges by critic2, 2 runs (12 atoms): 207 to 257 s each on 8 vCPUs (AMD EPYC).", "a crystal's one-shot HSE06 single point in VASP, after one in r²SCAN+rVV10, 3 runs (12 atoms): 124 to 188 s each on 8 vCPUs (AMD EPYC).", "a crystal's r²SCAN+rVV10 relaxation in VASP, with steps from PET-MAD (12 atoms): 473 s on 16 vCPUs (AMD EPYC).", "a crystal's single points in VASP, in r²SCAN+rVV10, r²SCAN, PBEsol and the LDA, with Bader's charges by critic2 (12 atoms): 176 s on 16 vCPUs (AMD EPYC).", "a film's one-shot HSE06 single point in VASP, after one in r²SCAN+rVV10 (60 atoms): 1,053 s on 16 vCPUs (AMD EPYC).", "a molecule's r²SCAN+rVV10 relaxation in VASP, and its single points in the other functionals (3 atoms): 457 s on 16 vCPUs (AMD EPYC)."]}